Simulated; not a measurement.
{"formula": "Fr2NaMoF6", "space_group": "Fm-3m", "property": "Bader charges", "method": {"name": "r²SCAN+U (U = 2.7 eV on Mo), with Bader's analysis of the density", "program": "our DFT code", "known_error": "In our tests on over 100 crystals, our DFT code's and VASP's mean charges of an element differed by 0.01 e in the median, and by about 0.3 e at most, in perchlorates, where our DFT code's match a calculation with all the electrons."}, "notes": ["A Bader charge is not an oxidation state: in a salt it's usually smaller, and in an alloy it also counts how the atoms share the space.", "Our own script averages the atoms' charges, and gives any maximum of the density on a bond between two like atoms of a non-metal or metalloid to those atoms.", "The values leave out spin–orbit coupling.", "The remaining notes are on the crystal's structure and ground state.", "Nearly all the compounds of Fr from which the hull is built are copies of like elements' compounds, so a missing competing phase is likelier than usual.", "The gap in r²SCAN+U may be too narrow, but a U on Mo or W can also open a gap in a crystal that is really a metal.", "r²SCAN+U can choose the wrong magnetic order, or give one to a crystal that really has none."], "caution": "The crystal's structure or ground state is in some doubt; see the notes after the results.", "values": {"mean_charges_e": {"Fr": 0.94, "Na": 0.92, "Mo": 2.14, "F": -0.82}, "mean_basin_volumes_Å3": {"Fr": 34.6, "Na": 8.8, "Mo": 12.4, "F": 15.1}}, "structure": {"cell": {"a": 8.978}, "sites": [["Fr", "8c", 0.25, 0.25, 0.25], ["Na", "4a", 0, 0, 0], ["Mo", "4b", 0.5, 0.5, 0.5], ["F", "24e", 0.268, 0, 0]], "relaxed_in": "r²SCAN+U (U = 2.7 eV on Mo)", "starting_structure": "a guess, made by putting other elements into another crystal's structure, with its cell estimated from like compounds, by learned potentials and a fit to DFT's volumes"}, "ground_state": {"method": "r²SCAN+U", "program": "our DFT code", "energy_above_hull_meV_per_atom": 0, "magnetic_order": "ferromagnetic", "kind_of_order_is_decided_in_this_method": false}, "notes_on_the_results": {"notes": ["The remaining notes are on the crystal's structure and ground state.", "The magnetic order is undecided, since the lowest states are too close to rank with confidence.", "The gap depends on the order: in r²SCAN+U and on the same k-points, another state, with opposed spins and no net moment, has a gap that is 0.11 eV wider."]}, "run_times": {"this_property": ["Our DFT code, r²SCAN+U single point with Bader charges (10 atoms, 6×6×6 k-mesh, spin-polarised): 31 s on 4 vCPUs (Intel Xeon)."]}}